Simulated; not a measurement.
{"formula": "La3CuGa3", "space_group": "C2/m", "property": "relaxed structure and formation energy", "method": {"name": "r²SCAN", "program": "dft", "known_error": "On alloys and other crystals with few anions or none in our tests, it missed measured formation enthalpies by 0.05 eV per atom and volumes by 1.5% on average. Its competing phases and elements may have used any of our builds. Put on one zero, their energies agreed within 0.13 meV per atom in nine of ten, but about one magnetic run in fifty ended in another state."}, "notes": ["A learned potential took the relaxation's first steps, and DFT finished it. No distortion of lower symmetry was looked for, except any that an order of spins or orbitals brings, so the crystal may be unstable against one.", "The hull is built from a list of measured and predicted phases of these elements, in the same method. Most of those were relaxed by a learned potential and then loosely by DFT, which in a few left the potential's cell as it was.", "In our tests the cohesive energies of 22 transition metals missed by 0.4 eV per atom on average, and a compound carries its elements' errors in proportion.", "The states at the Fermi level are averaged over about 0.1 eV.", "A label such as La1 counts that element's sites, in the structure's order.", "The formation energy is relative to double hcp La, fcc Cu and α-Ga.", "Our list of phases has no other structure of this formula, so none was compared."], "structure": {"cell": {"a": 11.012, "b": 4.557, "c": 15.055, "beta": 110.23}, "sites": [["La", "4i", 0.0256, 0, 0.2671], ["La", "4i", 0.1798, 0, 0.5772], ["La", "4i", 0.3233, 0, 0.8901], ["Cu", "4i", 0.3764, 0, 0.1113], ["Ga", "4i", 0.0793, 0, 0.9546], ["Ga", "4i", 0.321, 0, 0.2689], ["Ga", "4i", 0.4706, 0, 0.5768]], "relaxed_in": "r²SCAN", "before_relaxation": {"source": "a calculated one from the Alexandria database", "space_group": "C2/m", "cell": {"a": 10.994, "b": 4.583, "c": 14.985, "beta": 110.12}, "sites": [["La", "4i", 0.0214, 0, 0.2668], ["La", "4i", 0.1815, 0, 0.5752], ["La", "4i", 0.3309, 0, 0.8869], ["Cu", "4i", 0.3637, 0, 0.1071], ["Ga", "4i", 0.0882, 0, 0.9576], ["Ga", "4i", 0.3151, 0, 0.2687], ["Ga", "4i", 0.4721, 0, 0.5781]]}}, "values": {"formation_energy_eV_per_atom": -0.589, "energy_above_hull_meV_per_atom": 22, "cohesive_energy_eV_per_atom": 4.05, "band_gap_eV": 0.0, "states_at_fermi_level_per_eV_per_atom": 0.55, "unenhanced_sommerfeld_coefficient_mJ_per_K2_per_mol_of_atoms": 1.3, "density_g_per_cm3": 6.46, "volume_Å3_per_atom": 25.32, "magnetic_order": "none", "dimensions_of_bonding": 3, "is_polar": false, "nearest_neighbours_Å": {"Ga–Ga": 2.56, "Cu–Ga": 2.6, "La–Ga": 3.13}, "neighbours": {"La1": "6 Ga at 3.13 to 3.26 Å, 2 Cu at 3.28 Å and 6 La at 3.75 to 4.04 Å", "La2": "7 Ga at 3.20 to 3.26 Å and 6 La at 3.78 to 3.99 Å", "La3": "7 Ga at 3.16 to 3.49 Å, 4 Cu (2 at 3.16, 1 at 3.18 and 1 at 3.31 Å) and 4 La (1 at 3.75, 2 at 4.04 and 1 at 4.15 Å)", "Cu": "4 Ga (2 at 2.60, 1 at 2.65 and 1 at 3.31 Å) and 6 La at 3.16 to 3.31 Å", "Ga1": "1 Ga at 2.56 Å, 3 Cu (2 at 2.60 and 1 at 3.31 Å) and 6 La at 3.13 to 3.49 Å", "Ga2": "1 Ga at 2.64 Å, 1 Cu at 2.65 Å (Ga–Ga–Cu 113°) and 7 La at 3.21 to 3.29 Å", "Ga3": "2 Ga at 2.61 and 2.64 Å (112° apart) and 7 La (1 at 3.20, 2 at 3.24 and 4 at 3.26 Å)"}, "lowest_mixture_of_other_formulas": [{"formula": "LaGa", "space_group": "Cmcm", "share_of_atoms": 0.429, "formation_energy_eV_per_atom": -0.69, "structure_is_from": "the Materials Project"}, {"formula": "La2Ga3", "space_group": "Cmcm", "share_of_atoms": 0.357, "formation_energy_eV_per_atom": -0.768, "structure_is_from": "Alexandria"}, {"formula": "LaCu2", "space_group": "P6/mmm", "share_of_atoms": 0.214, "formation_energy_eV_per_atom": -0.195, "structure_is_from": "the Materials Project"}], "energy_above_that_mixture_meV_per_atom": 22}, "notes_on_the_results": {"notes": ["The relaxed crystal is itself among the listed phases, one from Alexandria.", "No lower state came from starting with parallel or opposed spins."]}, "run_times": {"relaxation_and_ground_state": ["The learned potential PET-MAD, first guess at the structure, which DFT may not use (14 atoms): 11 s on 4 vCPUs (AMD EPYC).", "r²SCAN single point (14 atoms, 36 k-points, spin-polarised): 60 s on 4 vCPUs (AMD EPYC).", "r²SCAN single point, 11 runs: from 9 s (14 atoms, 120 k-points, light settings) to 81 s (28 atoms, 60 k-points, spin-polarised, light settings) on 16 vCPUs (AMD EPYC), summing to 5.5 min.", "r²SCAN relaxation (14 atoms, 120 k-points, 7 steps): 22 s on 16 vCPUs (AMD EPYC).", "r²SCAN single point with band energies (14 atoms, 144 k-points, bands at 215 k-points): 36 s on 16 vCPUs (AMD EPYC).", "Together these used 1.8 vCPU-hours."]}}